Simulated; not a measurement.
{"subject": "Si₃Ge with Sn on 0.694% of the Si sites (2.5×10²⁰ cm⁻³)", "series": ["Dopants on 0.694% of the Si sites of Si₃Ge (2.5×10²⁰ cm⁻³)", "Sn on Si in Si₃Ge"], "host": {"name": "Si₃Ge", "space_group": "P-4m2", "conventional_vectors_ang": {"a": [0.0, -3.886, 0.0], "b": [3.886, 0.0, 0.0], "c": [0.0, 0.0, 5.493]}, "about": "Its lattice was relaxed beforehand in our DFT code, with r²SCAN. It's an ordered model of an alloy whose real crystals are usually disordered.", "conduction_edge_at": "M", "valence_edge_at": "Γ"}, "cell": {"about": "One neutral dopant in a periodic cell with the undoped lattice, so the dopants form an ordered array, all of them substitutional, with no pairs, clusters or compensating defects. It doesn't show whether so much can be dissolved, or how much of it would be active in a real sample. In particular, one neutral dopant can't form a negative DX centre by taking another's electron.", "formula": "Ge48Si143Sn", "nearest_dopants_apart_ang": 15.5, "vectors_ang": [[15.542, 0.0, 0.0], [0.0, 15.542, 0.0], [0.0, 0.0, 16.478]]}, "structure": {"method": "r²SCAN in VASP 6.6.1 (our patched build), on a k-mesh of 3×3×3, through Γ, with our own optimiser. PBEsol first relaxed 12 starts with no symmetry in a cell of 64 atoms: the dopant on each of the 2 distinct sites, and on the best one or two, with its neighbours moved out or in, with a bond broken in either of two ways, and shaken. r²SCAN then relaxed the lowest few there, each with the symmetry that it nearly had, and the best once more with no symmetry and a bond stretched. The lowest, and up to three others that might be lower at this concentration, were then relaxed in this cell. A form with less symmetry is taken only if it's lower by about 0.03 eV. In r²SCAN, a dopant whose valence differs from the replaced atom's began with a moment, and unless one is given lost it, or was lower without it. A hybrid's own relaxation, which wasn't run, might trap a carrier that this leaves free.", "site": "Si 2g, beside 2 Si and 2 Ge", "point_group": "mm2", "keeps_the_site's_symmetry": true, "dopant's_move_ang": 0.0, "bonds_ang": ["Si 2.537", "Si 2.537", "Ge 2.566", "Ge 2.566"], "the_replaced_atom's_bonds_ang": ["Si 2.362", "Si 2.362", "Ge 2.396", "Ge 2.396"], "atoms_near_the_dopant_ang": ["Sn 0.000 0.000 0.000", "Si 2.086 0.000 1.445", "Si -2.086 0.000 1.445", "Ge 0.000 -2.078 -1.506", "Ge 0.000 2.078 -1.506", "Si 1.970 -1.963 2.723", "Si 1.970 1.962 2.723", "Si -1.970 -1.963 2.723", "Si -1.970 1.962 2.723", "Si 0.000 3.917 -0.001", "Si 0.000 -3.918 -0.001", "Si 3.926 0.000 0.002", "Si -3.926 0.000 0.002", "Si 1.965 1.965 -2.839", "Si -1.965 1.965 -2.839", "Si 1.965 -1.965 -2.839", "Si -1.965 -1.965 -2.839"], "other_forms": [{"energy_over_it_eV": 0.09, "site": "Si 1c, beside 4 Si", "point_group": "-42m", "keeps_the_site's_symmetry": true, "dopant's_move_ang": 0.0, "bonds_ang": ["Si 2.536", "Si 2.536", "Si 2.536", "Si 2.536"]}], "notes": ["Another site or form lies close, and the other methods might prefer it."]}, "lattice_strain": {"method": "r²SCAN in VASP 6.6.1 (our patched build): the doped cell's stress, less the undoped cell's and corrected for the plane waves' cutoff and the forces left on its atoms, over the host's stiffness. This is the strain that would free the cell, to first order, averaged over the dopant's orientations. It includes the free carriers' own effect. The bands below are at the undoped lattice, and the gap's further change is the undoped host's under this strain, in r²SCAN.", "known_error": "Against measured lattices, for 17 dopants in Si, Ge, diamond, GaAs, GaSb and two oxides, the median error in the strain over the dopants' density was 0.25 Å³, or 9%, with every sign right, which passed our check. In those oxides, Nb's in SrTiO₃ was 1% too large, and Sn's in In₂O₃ 37% too small. It has no layered host.", "mean_linear_strain_percent": 0.101, "by_axis_percent": {"across c": 0.101, "along c": 0.1}, "linear_strain_over_the_dopants'_density_ang3": 4.02, "gap's_further_change_eV": 0.006}, "bands": {"method": "Each method is a self-consistent run in VASP 6.6.1 (our patched build) on the structure above, with a Gaussian smearing of 0.08 eV and no spin–orbit coupling. Our own script unfolds its orbitals by projecting them on the host's Bloch states. A doped cell's band edge is where most of the weight of the host's edge state has gone, so the dopant's own states may lie in the gap beyond it. Where the dopant splits degenerate states, an edge or valley is the mean of those that fold onto one k-point of the cell. Changes are from the same cell with no dopant, and an edge's own shift is against the mean potential at the cores of the host's atoms beyond the dopant's neighbours. A share on an atom is that of the weight within all the atoms' spheres. Carriers count as free where over half of their orbital (or 35%, if that gives a whole number of them) lies on the host's few states nearest the edge, or nearly all on its nearest dozen, and the edge itself holds some. Two filled orbitals that share one such state evenly count as one. The plane waves reach 330 eV, with the PAW files Ge_GW, Si_GW and Sn_d. The array folds host states near the conduction edge onto each other, and the dopant's self-consistent potential mixes them. The scattering potential is the root-mean-square matrix element between those that first become nearly level, about 0.18 eV from the edge and 0.38 Å⁻¹ apart, times the cell's volume. Where a second band is nearly level at the same wavevector, the mean includes the element with it too, which may be zero by symmetry. In the Born approximation the rate of scattering between them goes as its square. It isn't a mobility, and says nothing of scattering between other states. It's left out where the dopant mixes them strongly with further levels.", "known_error": "For 11 isovalent dopants in tetrahedral hosts and In₂O₃, HSE06's change of gap, with the lattice free, always had the measured sign, and a median error of 0.02 eV, or 18% (15 to 34% in the meta-GGAs). It missed our check on the differences between one host's dopants. In our tests on F in ZnO and Al in Si, a cutoff of 620 eV with finer grids moved the meta-GGAs' change of gap, Fermi level and mass by at most 1%. For Al in 54 atoms of Si, a finer k-mesh moved HSE06's by 3%, 1% and under 1%. The array's shape matters. For 147 dopants in two shapes of cell, scaled to one concentration, r²SCAN's change of gap differed by a median of 0.012 eV (28% of it), and for one in ten by over 0.04 eV, or more than its own size.", "r²SCAN, a meta-GGA": {"k_mesh": "3×3×3, through Γ", "spin": "It was run without spin.", "outcome": "It gives no free carriers.", "undoped_gap_eV": 0.553, "gap_change_eV": -0.012, "conduction_edge": {"shift_eV": 0.0, "weight_kept_percent": 100, "on_the_dopant_percent": 0.6}, "valence_edge": {"shift_eV": 0.012, "weight_kept_percent": 99, "on_the_dopant_percent": 1.4}, "gap_between_the_cell's_filled_and_empty_bands_at_the_k_points_run_eV": 0.539, "next_valleys": [{"band": "conduction", "at": "0.33 of the way from Γ to Z", "from_the_edge_when_undoped_eV": 0.189, "change_eV": -0.001}], "conduction_band_at_the_level_that_one_electron_for_each_dopant_would_reach": {"slope_over_the_undoped_band's": 1.0, "at_each_pair_of_k_points": [1.0, 1.0], "with_only_the_seven_nearest_put_down_to_the_array": 1.0, "with_the_array's_own_slowing": 1.0, "weight_kept_percent": 100, "on_the_dopant_percent": 0.6, "mostly_in_its_shell": "p", "on_the_replaced_atom_when_undoped_percent": 0.5}, "scattering_potential_for_electrons_eV_ang3": 15.0}, "TASK, a meta-GGA made for band gaps": {"k_mesh": "3×3×3, through Γ", "spin": "It was run without spin.", "outcome": "It gives no free carriers.", "undoped_gap_eV": 0.756, "gap_change_eV": -0.012, "conduction_edge": {"shift_eV": 0.001, "weight_kept_percent": 100, "on_the_dopant_percent": 0.6}, "valence_edge": {"shift_eV": 0.013, "weight_kept_percent": 99, "on_the_dopant_percent": 1.4}, "gap_between_the_cell's_filled_and_empty_bands_at_the_k_points_run_eV": 0.742, "next_valleys": [{"band": "conduction", "at": "0.33 of the way from Γ to Z", "from_the_edge_when_undoped_eV": 0.254, "change_eV": -0.002}], "conduction_band_at_the_level_that_one_electron_for_each_dopant_would_reach": {"slope_over_the_undoped_band's": 1.0, "at_each_pair_of_k_points": [1.0, 1.0], "with_only_the_seven_nearest_put_down_to_the_array": 1.0, "with_the_array's_own_slowing": 1.0, "weight_kept_percent": 99, "on_the_dopant_percent": 0.5, "mostly_in_its_shell": "p", "on_the_replaced_atom_when_undoped_percent": 0.5}, "scattering_potential_for_electrons_eV_ang3": 22.0}, "LAK, a meta-GGA made for gaps and bonding": {"k_mesh": "3×3×3, through Γ", "spin": "It was run without spin.", "outcome": "It gives no free carriers.", "undoped_gap_eV": 0.929, "gap_change_eV": -0.015, "conduction_edge": {"shift_eV": 0.0, "weight_kept_percent": 100, "on_the_dopant_percent": 0.6}, "valence_edge": {"shift_eV": 0.015, "weight_kept_percent": 98, "on_the_dopant_percent": 1.7}, "gap_between_the_cell's_filled_and_empty_bands_at_the_k_points_run_eV": 0.91, "next_valleys": [{"band": "conduction", "at": "0.33 of the way from Γ to Z", "from_the_edge_when_undoped_eV": 0.156, "change_eV": -0.001}], "conduction_band_at_the_level_that_one_electron_for_each_dopant_would_reach": {"slope_over_the_undoped_band's": 1.0, "at_each_pair_of_k_points": [1.0, 1.0], "with_only_the_seven_nearest_put_down_to_the_array": 1.0, "with_the_array's_own_slowing": 1.0, "weight_kept_percent": 100, "on_the_dopant_percent": 0.6, "mostly_in_its_shell": "p", "on_the_replaced_atom_when_undoped_percent": 0.5}, "scattering_potential_for_electrons_eV_ang3": 14.0}, "no_result": {"HSE06": "It wasn't run in this cell."}, "agreement": "The methods agree on the number of free carriers. At the undoped lattice the gap narrows in r²SCAN, TASK and LAK."}, "run_times": ["PBEsol relaxation of a doped cell in VASP, 12 runs (64 atoms): 159 to 543 s each on 8 vCPUs (AMD EPYC, Intel Xeon).", "r²SCAN relaxation of a doped cell in VASP, 2 runs (64 atoms): 331 to 490 s each on 16 vCPUs (AMD EPYC, Intel Xeon).", "r²SCAN relaxation of a doped cell in VASP, 3 runs (64 to 192 atoms): 779 to 2,292 s each on 32 vCPUs (AMD EPYC).", "r²SCAN bands of the doped cell in VASP (192 atoms): 1,902 s on 32 vCPUs (AMD EPYC).", "r²SCAN bands of the undoped cell in VASP (192 atoms): 1,219 s on 32 vCPUs (AMD EPYC).", "TASK bands of the doped cell in VASP (192 atoms): 1,990 s on 32 vCPUs (AMD EPYC).", "TASK bands of the undoped cell in VASP (192 atoms): 1,867 s on 32 vCPUs (Intel Xeon).", "LAK bands of the doped cell in VASP (192 atoms): 1,945 s on 32 vCPUs (AMD EPYC).", "LAK bands of the undoped cell in VASP (192 atoms): 1,944 s on 32 vCPUs (AMD EPYC).", "r²SCAN stress of the doped cell in VASP (192 atoms): 3,592 s on 32 vCPUs (Intel Xeon).", "r²SCAN stress of the undoped cell in VASP (192 atoms): 2,603 s on 32 vCPUs (AMD EPYC)."]}